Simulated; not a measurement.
{"formula": "Fe4Al", "space_group": "I4/m", "property": "Raman spectrum", "method": {"name": "harmonic modes at Γ, from force constants by displacements in r²SCAN", "program": "The DFT code, with our own scripts for the modes and their symmetries", "known_error": "In our tests on 8 metals, half of 23 measured Raman lines were met within 2.1%, but three were 13 to 15% off."}, "notes": ["The lines' areas aren't calculated.", "Scattering by magnons is left out.", "The k-points can move a metal's low modes far: in our tests a denser mesh raised one by half in one metal, and made a large imaginary one real in another.", "Wavevectors q are in the reciprocal axes of the conventional cell.", "The remaining notes are on the crystal's structure and ground state.", "r²SCAN puts the magnetic metals Cr, Fe and Co too low in energy beside many of their compounds, so one that has been made can seem unstable, most of all where that element is among its competing phases.", "r²SCAN can give a metal moments that are too large, or that the real one lacks, and can choose the wrong order."], "caution": "Some of these results are doubtful; see the notes after them.", "values": {"lines_allowed_by_symmetry": 5, "strongest_line_cm-1": null, "strongest_line_percent_of_area": null, "strongest_line_efficiency_1e-9_per_cm_per_sr": null, "total_efficiency_1e-9_per_cm_per_sr": null, "lines": [{"frequency_cm-1": 186, "symmetry": "Ag", "kinetic_energy_and_motion": "Fe 100%"}, {"frequency_cm-1": 190, "symmetry": "Bg", "kinetic_energy_and_motion": "Fe 100%"}, {"frequency_cm-1": 225, "symmetry": "Eg", "kinetic_energy_and_motion": "Fe 100%"}, {"frequency_cm-1": 274, "symmetry": "Ag", "kinetic_energy_and_motion": "Fe 100%"}, {"frequency_cm-1": 276, "symmetry": "Bg", "kinetic_energy_and_motion": "Fe 100%"}], "optical_modes_by_where_symmetry_allows_them": {"Raman": "2Ag + 2Bg + Eg", "infrared": "Au + 2Eu", "neither Raman nor infrared": "Bu"}}, "structure": {"cell": {"a": 5.556, "c": 3.943}, "sites": [["Fe", "8h", 0.2021, 0.4046, 0], ["Al", "2a", 0, 0, 0]], "relaxed_in": "r²SCAN", "starting_structure": "a calculated one from the Alexandria database"}, "ground_state": {"method": "r²SCAN", "program": "dft", "energy_above_hull_meV_per_atom": 68, "magnetic_order": "ferromagnetic"}, "notes_on_the_results": {"notes": ["In r²SCAN the crystal has no gap, so any laser would be in resonance.", "Its harmonic spectrum, by frozen waves, has a mode of 64i cm⁻¹ at q = (2/3, 1/3, 0), so the crystal may distort at 0 K, and all of this is for the undistorted structure. r²SCAN can invent an imaginary mode in a magnetic metal: in our test it gave a stable ferromagnet (hcp Co) a large one, in two programs.", "The remaining notes are on the crystal's structure and ground state.", "Learned potentials relaxed some other structures of this formula and put them higher, and DFT didn't calculate them, so one may still be lower."]}, "run_times": {"this_property": ["r²SCAN finite-difference Γ-point phonons with their ground state (5 atoms, 2,048 k-points, spin-polarised): 5.1 min on 16 vCPUs (Intel Xeon)."]}}